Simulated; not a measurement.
{"formula": "La4RhGa12", "space_group": "Im-3m", "property": "optical response and colour of a metal", "method": {"name": "r²SCAN", "program": "dft", "known_error": "In our tests on 21 metals, its reflectance near 633 nm missed the measured one by 4 percentage points in the median, but by 19 to 28 in copper, TiN and AuAl₂, and in an earlier test by 38 in VN."}, "notes": ["The spectrum is that of independent particles, without local fields or spin–orbit coupling. The free electrons' damping isn't calculated, but taken as 0.1 eV. The transitions between bands are smeared by 0.1 eV, and their lifetimes, which would smooth peaks and dips, are left out.", "A reflectance is a flat surface's at normal incidence, and the colour is that of its mirror reflection in daylight. They and ε are means over polarisations. The film is free-standing and has that mean ε, and the sunlight is AM1.5G. The sphere is far smaller than the wavelength, and a value for a range is a mean over photon energy.", "r²SCAN misplaces the f levels of La, so the transitions from or to them are unreliable.", "The lowest plasmon is taken as the first energy at which ε₁ rises through zero with an ε₂ under 2, or under 5 if that zero is sharp. The strongest peak of energy loss can lie far higher. Over 8 eV ε₁ often grazes zero, so the plasmon can be many eV wide, and another zero could have counted. Its energy hasn't been tested against measurement."], "values": {"unscreened_plasma_energy_of_free_electrons_eV": 3.79, "lowest_plasmon_eV": 13.64, "interband_onset_eV": null, "reflectance_percent": {"450 nm": 63, "550 nm": 67, "633 nm": 64, "650 nm": 63}, "permittivity_at_633_nm": {"ε1": -5.3, "ε2": 31}, "interband_ε2": {"0.5 eV": 99, "0.75 eV": 47, "1 eV": 35, "1.25 eV": 44, "1.5 eV": 35, "2 eV": 31, "3 eV": 13, "5 eV": 8.8}, "plasmonic_quality_−ε1/ε2_at_633_nm": 0.17, "colour_CIELAB": {"L*": 85, "a*": -2, "b*": 2, "C*": 3}, "sunlight_absorbed_by_an_opaque_piece_percent": 35, "daylight_through_a_10_nm_film_percent": 15, "absorption_of_a_small_sphere_in_water_um2_per_um3": {"400 to 700 nm": 13, "700 to 1350 nm": 3.8}, "mean_interband_ε2_from_800_to_2500_nm": 48}, "structure": {"cell": {"a": 8.876}, "sites": [["La", "8c", 0.25, 0.25, 0.25], ["Rh", "2a", 0, 0, 0], ["Ga", "12d", 0.25, 0, 0.5], ["Ga", "12e", 0.2921, 0, 0]], "relaxed_in": "r²SCAN", "starting_structure": "a calculated one from the Alexandria database"}, "ground_state": {"method": "r²SCAN", "program": "dft", "energy_above_hull_meV_per_atom": 97, "magnetic_order": "none"}, "notes_on_the_results": {"notes": ["The mean ε₁ first rises through zero at 0.96 eV, but with an ε₂ of 35 that is too damped to count as a plasmon. The lowest zero that is sharp, or has little loss, is the plasmon at 13.64 eV.", "The mean ε₂ of the transitions between bands is already over 1 at 0.3 eV, the lowest energy that is looked at, so no onset is given. A clear window, in which it stays under 1 just above the plasmon, is looked for only where the plasmon lies under 5 eV.", "The absorption of a small sphere of it in water has no strong, clear peak between 0.5 and 5 eV, but rises to 59 μm² per μm³ by 5 eV. The sphere's plasmon needs ε₁ near −3.5 and a small ε₂."]}, "run_times": {"this_property": ["r²SCAN single point with independent-particle optics (17 atoms, 6×6×6 k-mesh, 263 bands, k·p interpolation between the k-points): 3.5 min on 4 vCPUs (Intel Xeon)."]}}